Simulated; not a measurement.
{"property": "XPS core-level shifts at a defect", "host": "wurtzite AlN", "formula": "AlN", "space_group": "P6_3mc", "defect": "Zn on a site of Al next to a vacancy of N", "symbol": "Zn_Al–v_N(0)", "charge": 0, "series": ["Core-level shifts of Zn in wurtzite AlN", "Core-level shifts of the host's atoms around a guest on a site of Al next to a vacancy of N in wurtzite AlN"], "method": "Every value is calculated by DFT, and not measured, in the plane-wave PAW program VASP 6.6.1. The cell has 160 sites, on a lattice from r²SCAN in our DFT code, with one mean-value k-point, a cutoff of 410 eV, a finer grid for the density than usual and the PAW files Al_GW, N and Zn. The start is the lowest state of this charge in an earlier search of many sites, shapes and spins, in r²SCAN and HSE06. Its relaxation is in the meta-GGA r²SCAN, as a closed shell. That state's bonds, charges and core levels are used to choose at most three atoms, within 5.5 Å of the defect. On that structure, r²SCAN, the screened hybrid HSE06 and the GGA PBEsol give each one's binding energy as the difference of two total energies (ΔSCF), without and with a whole core hole. Its electron leaves the cell, the valence electrons relax, and the atoms and the other core electrons are held. The hole has no spin, and there is no spin–orbit coupling. Such an energy holds a constant of the PAW file, so only its shift is given, from a reference in the same supercell. Our own code aligns each cell with the perfect one by its far atoms' core levels, and takes out the potential of a charged defect's images, as Kumagai and Oba's point charges (Phys. Rev. B 89, 195205) in the crystal's calculated static permittivity. Bader charges are from critic2, with the smooth valence density summed in the whole density's basins, so they can differ from all-electron ones. The warm-ups start from neutral atoms' density, which in a charged cell draws a harmless warning from VASP's mixer (BRMIX).", "definitions": "A positive shift is to a higher binding energy. It's that between two peaks of one sample, with one Fermi level, in the limit of few defects. A defect that moves the Fermi level also moves all the peaks together, which isn't counted. A charged defect's own potential is counted, with no screening by free carriers or by a nearby defect of the other sign. The initial-state part is from the Kohn–Sham core level in the ground state, and the screening part is the rest, which is negative where the electrons screen the hole better than at the reference. The final state is the one that an SCF with a closed shell reached, and there are no satellites, widths or intensities. Few atoms lie beside a dilute defect, so a shift doesn't show that its peak could be seen. A small v is a vacancy.", "lab_check": "This method missed its lab check, whose mark was a mean miss of 25%. On 36 shifts of a host's atom with one or two known bonds changed, r²SCAN's mean miss was 0.63 eV, or 56% of the measured shifts' mean size (59% in HSE06 and 52% in PBEsol). Of the 34 that were measured at 0.3 eV or more, it gave 33 the right sign and 1 almost no shift, but it gave the smaller shift of Si–H in silicon the wrong sign. All are lines of O, C, Si, Ge or As, so no metal's line was checked, and none was measured at a lone defect in a bulk crystal. They are of the same bond at a surface, at an interface or in a film, where its strain, screening and charge differ. Our shift was too large in 13 of the 14 where our defect was charged (mostly O–H), and too small in 15 of the 22 where it was neutral. On 6 shifts between two forms of a guest, mostly in heavily doped or implanted samples, r²SCAN's mean miss was 2.55 eV (89%), with every sign right. Most of that miss is from two shifts in SiO₂ between forms of opposite charge, which it made about 2.5 times too large.", "known_error": "In our tests in r²SCAN, a cell about twice as large moved 35 shifts at 16 charged defects by a mean 0.02 eV (1.5% of their mean size) and at most 0.08, and 12 shifts at 6 neutral ones by a mean 0.04 eV (6%) and at most 0.15, at a deep defect in silicon. A cutoff of 600 eV with harder PAW files for the light elements moved 20 shifts by a mean 0.01 eV (0.7%). Like atoms' core levels in the perfect cells differ by up to 0.04 eV, and mostly by under 0.01, so a shift of under 0.1 eV means little. Searching 61 defects again, with three times the random moves, found a lower state at 7 of their 183 stable charges (4%).", "notes": ["Any electrons in the empty site are counted in its neighbours' Bader charges, and can be shared out unevenly among like atoms, so only their sum is reliable.", "In our tests on a few gas molecules, the frozen core of this PAW file for Al put two Al 2p shifts a mean 0.15 eV (12%) off all-electron ΔSCF's in PySCF."], "lines": [{"line": "Zn 2p", "atom": "Zn1", "which": "the defect's own Zn", "neighbours_in_r²SCAN": "3 N at 2.02 Å", "Bader_charge_in_r²SCAN_e": 0.78, "against": "the line of Zn_Al(-1) in the same crystal", "shift_eV": {"r²SCAN": 1.0, "HSE06": 1.02, "PBEsol": 0.94}, "agreement_between_methods": "The three methods agree on the sign. They span 0.08 eV, or 8% of their mean size.", "parts_in_r²SCAN_eV": {"initial_state": 1.34, "screening": -0.34}, "alignment_and_images_included_in_r²SCAN_eV": 0.37, "reference_sites_in_r²SCAN": [{"neighbours": "4 N at 2.02 to 2.03 Å", "Bader_charge_e": 1.08}]}, {"line": "N 1s", "atom": "N6", "which": "the N whose bonds the defect changes most, or one of several such, which is on or near a site of its own, 2.0 Å from the nearest part of the defect", "neighbours_in_r²SCAN": "3 Al at 1.85 to 1.86 Å and 1 Zn at 2.02 Å", "Bader_charge_in_r²SCAN_e": -2.23, "against": "the line of N in the perfect crystal", "shift_eV": {"r²SCAN": -0.54, "HSE06": -0.54, "PBEsol": -0.47}, "agreement_between_methods": "The three methods agree on the sign. They span 0.07 eV, or 14% of their mean size.", "parts_in_r²SCAN_eV": {"initial_state": -0.31, "screening": -0.23}, "alignment_and_images_included_in_r²SCAN_eV": -0.07, "reference_sites_in_r²SCAN": [{"neighbours": "4 Al at 1.89 to 1.90 Å", "Bader_charge_e": -2.41}]}, {"line": "Al 2p", "atom": "Al2", "which": "the Al whose bonds the defect changes most, or one of several such, which is on or near a site of its own, 1.9 Å from the nearest part of the defect", "neighbours_in_r²SCAN": "3 N at 1.87 to 1.88 Å", "Bader_charge_in_r²SCAN_e": 1.93, "against": "the line of Al in the perfect crystal", "shift_eV": {"r²SCAN": 0.24, "HSE06": 0.32, "PBEsol": 0.27}, "agreement_between_methods": "The three methods agree on the sign. They span 0.08 eV, or 29% of their mean size.", "parts_in_r²SCAN_eV": {"initial_state": 0.67, "screening": -0.43}, "alignment_and_images_included_in_r²SCAN_eV": -0.07, "reference_sites_in_r²SCAN": [{"neighbours": "4 N at 1.89 to 1.90 Å", "Bader_charge_e": 2.41}]}], "structure_in_r²SCAN": {"shape": "One Zn lies on a 4-fold site of Al, with 3 N at 2.02 Å. A 4-fold site of N is empty, 1.79 Å from the Zn.", "largest_force_eV_per_Å": 0.03, "triplet_above_the_closed_shell_at_this_structure_and_k_point_eV": 3.39, "nearest_and_most_shifted_atoms": {"columns": "atom, x, y and z (Å from the defect's middle), Bader charge (e), and initial-state shift (eV; Al 2p, N 1s and Zn 2p) from its own site in the perfect crystal, or for one of the defect's own atoms from its reference", "rows": ["Zn1 -0.736 0.425 0.287 +0.78 +1.34", "Al2 0.727 -2.232 0.308 +1.93 +0.67", "Al3 2.298 0.487 0.310 +1.94 +0.66", "Al4 0.722 -0.418 -2.243 +2.08 +0.66", "N5 -0.800 2.345 -0.323 -2.23 -0.33", "N6 -2.431 -0.480 -0.323 -2.23 -0.31", "N7 -0.800 0.461 2.310 -2.24 -0.27", "Al8 0.734 -0.423 2.817 +2.41 -0.18", "N9 2.283 0.471 -2.764 -2.42 +0.28", "N10 0.740 -2.211 2.192 -2.41 +0.19", "N11 2.285 0.465 2.194 -2.42 +0.19", "N12 0.733 -2.214 -2.765 -2.42 +0.29", "N13 -0.822 0.475 -2.778 -2.41 +0.14", "Al14 -2.382 -0.432 -2.180 +2.41 -0.18", "Al15 -0.817 2.279 -2.180 +2.41 -0.18", "N16 3.828 -0.425 -0.289 -2.41 +0.22"]}, "references": {"Zn_Al(-1)": "One Zn lies on a 4-fold site of Al, with 4 N at 2.02 to 2.03 Å."}, "primitive_cell_Å": ["3.1071 0.0000 0.0000", "-1.5536 2.6908 0.0000", "0.0000 0.0000 4.9789"], "supercell_matrix": [[-4, 0, 0], [1, -2, 2], [2, 5, 0]], "nearest_image_Å": 12.4}, "run_times": ["r²SCAN relaxation in VASP, with core levels and a triplet's single point, 2 runs (159 to 160 atoms): 300 to 576 s each on 16 vCPUs (AMD EPYC, Intel Xeon).", "r²SCAN relaxation of the perfect cell in VASP, with core levels (160 atoms): 212 s on 16 vCPUs (AMD EPYC).", "r²SCAN single point in VASP, and its Bader charges in critic2, 3 runs (159 to 160 atoms): 268 to 374 s each on 16 vCPUs (AMD EPYC).", "r²SCAN single points without a core hole and with each, in VASP, from a semilocal warm-up, 4 runs (159 to 160 atoms): 349 to 650 s each on 16 vCPUs (AMD EPYC, Intel Xeon).", "HSE06 single point without a core hole, in VASP, from a semilocal warm-up, 3 runs (159 to 160 atoms): 510 to 705 s each on 16 vCPUs (AMD EPYC).", "HSE06 single point with a core hole, in VASP, from a semilocal warm-up, 6 runs (159 to 160 atoms): 332 to 602 s each on 16 vCPUs (AMD EPYC, Intel Xeon).", "PBEsol single points without a core hole and with each, in VASP, from a semilocal warm-up, 4 runs (159 to 160 atoms): 110 to 376 s each on 16 vCPUs (AMD EPYC).", "PBEsol single point without a core hole, in VASP, from a semilocal warm-up (160 atoms): 184 s on 16 vCPUs (AMD EPYC)."]}